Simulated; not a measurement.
{"formula": "HfMn3Rh4", "space_group": "Im-3m", "property": "plasma frequency and Fermi velocity", "method": {"name": "r²SCAN", "program": "The DFT code and BoltzTraP2 26.3.1", "known_error": "In our tests on 28 metals, its plasma frequencies missed the measured ones by 13% in the median and were mostly too high, most of all in the magnets Fe and FeSn, at 1.7 and 2.6 times the measured."}, "notes": ["BoltzTraP2 interpolated the bands from 413 irreducible k-points. The sums over the Fermi surface are at 300 K, without spin–orbit coupling. The plasma frequency is Drude's, unscreened. All electrons are taken to have one mean free path λ, which isn't calculated. Correlations that make electrons heavier are left out.", "These are the figures of the magnetic order that is given, and can change much with that order.", "The remaining notes are on the crystal's structure and ground state.", "r²SCAN can give a metal moments that are too large, or that the real one lacks, and can choose the wrong order.", "r²SCAN's large moments on Mn made several metals' volumes over 5% too large in our tests."], "caution": "The crystal's structure or ground state is in some doubt; see the notes after the results.", "values": {"plasma_frequency_eV": 4.24, "rms_fermi_velocity_1e5_m_per_s": 4.55, "resistivity_times_mean_free_path_1e-16_ohm_m2": 14.3, "spin_polarisation_of_current_percent": 7}, "structure": {"cell": {"a": 6.187}, "sites": [["Hf", "2a", 0, 0, 0], ["Mn", "6b", 0, 0.5, 0.5], ["Rh", "8c", 0.25, 0.25, 0.25]], "relaxed_in": "r²SCAN", "starting_structure": "a calculated one from the Alexandria database"}, "ground_state": {"method": "r²SCAN", "program": "dft", "energy_above_hull_meV_per_atom": 9, "magnetic_order": "ferromagnetic"}, "notes_on_the_results": {"notes": ["The mean plasma frequency is 3.11 eV for the majority spin and 2.88 eV for the minority spin, which add in squares. In these sums the two spins have 0.39 and 0.10 states per eV and atom, with root-mean-square velocities of 3.75 and 6.76 × 10⁵ m/s. With one relaxation time, the current's spin polarisation is 7%, in favour of the majority spin.", "The remaining notes are on the crystal's structure and ground state.", "The crystal lies 9 meV per atom above another structure of this formula, one from our own calculations in space group Cmmm."]}, "run_times": {"this_property": ["r²SCAN single point with band energies, 2 runs (8 atoms, 9×9×9 k-mesh, spin-polarised): 22 s (bands at 35 k-points) and 25 s (bands at 72 k-points) on 4 vCPUs (AMD EPYC).", "r²SCAN single point with band energies, 5 runs (8 atoms, 9×9×9 k-mesh, spin-polarised): from 12 s (bands at 165 k-points) to 33 s (bands at 320 k-points) on 16 vCPUs (AMD EPYC), summing to 1.8 min.", "BoltzTraP2, band interpolation and Boltzmann transport, 4 runs (8 atoms): from 11 s (15 bands, 165 irreducible k-points) to 18 s (17 bands, 413 irreducible k-points) on 4 vCPUs (AMD EPYC), summing to 56 s.", "Together these used 36 vCPU-minutes."]}}